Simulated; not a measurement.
{"property": "binding energies and charge levels of a defect pair", "host": "3C-SiC", "formula": "SiC", "space_group": "F-43m", "defect": "B on a site of C next to a vacancy of Si", "symbol": "B_C–v_Si", "method": "The defects' values and the gaps are calculated by DFT, and not measured. The main ones are the hybrid HSE06's, with r²SCAN's beside them where those were obtained. The program is the DFT code (and for some runs version 0.2.0), a plane-wave PAW code, at 420 eV, with one mean-value k-point in each supercell. In every functional the cell is held at r²SCAN's lattice, and the host's sites and the distances between them are r²SCAN's. At each charge r²SCAN relaxed many starts in the small cell (sites, bonds made or broken, spins and random moves), and the best of those in the main cell. HSE06 then relaxed the best few at the charges that might be stable, with further starts where a carrier might settle on one atom. In the main cell the lowest states' energies add r²SCAN's change from that k-point to a 2×2×2 mesh. Charged cells have Kumagai and Oba's correction (Phys. Rev. B 89, 195205), by our own code, with the static permittivity. Band edges are the perfect crystal's in the same functional, a hybrid's from a coarse mesh plus r²SCAN's change to a fine one, and they aren't shifted to the measured gap. As a check of the size, r²SCAN's lowest structures were relaxed again in the large cell. There is no spin–orbit coupling, dispersion term or vibrational energy. Each run's spin is collinear and fixed. Open shells with no net spin were tried only on dangling bonds in a covalent crystal, or where some moments had turned over by themselves. Holes on separate anions were mostly tried only with parallel spins, so their net spin is undecided.", "known_error": "Against 60 measured levels of pairs, most of them in Si and none a deep one in an oxide, this method's HSE06 missed by 0.09 eV on average and by at most 0.42, so close levels or spins may be in the wrong order, and 14 of the 60 came out metastable or at or beyond a band's edge. Against 18 measured binding energies HSE06 missed by 0.21 eV on average and by at most 0.74, nearly always binding too strongly. Other functionals' values weren't checked against measurements. Levels in wide-gap oxides and nitrides are probably less sure, since they move with the share of exact exchange. The large cell moved about 95% of r²SCAN's levels and bindings by 0.09 eV or less, though it tends to move a layered host's further. Searching 61 defects again, with three times the random moves, found a lower state in HSE06 for 5 of them, by 0.2 to 0.5 eV, and at 7 of 183 stable charges.", "definitions": "The two parts are nearest neighbours of their kinds of site, and an interstitial lies beside its partner or on an atom beside it. A binding energy is the separate parts' energy less the pair's, so it's positive where they attract. At a fixed charge the parts share it in the cheapest way that their counted states allow, which may leave a hole (h⁺) or an electron (e⁻) to the crystal. At a given Fermi level each has its own stable charge, and electrons come and go at that level. A neutral defect is the lowest of its neutral state and its charged ones with their carriers given to the crystal, at the band's edge or self-trapped. Each charge has the lowest sites, shape and spin that were found for it, so a level may join states on unlike sites. Levels are thermodynamic. Stable charges, structures and unlabelled values are HSE06's. A level at or just beyond an edge is of a localised state, and may lie inside the real gap, above all where HSE06's is too narrow. Another functional's values are for the same charges, from its own valence band, and may lie outside its own gap. They're left out where no such state was obtained in it, or its lowest isn't counted. A state isn't counted if a carrier has over 30% of its weight spread on the far half of the atoms, so shallow, hydrogen-like levels are missing, and such a donor or acceptor shows as charged across the gap. Nor is one in which the host breaks down at an extreme charge, by joining its anions with more holes than the parts bring or by further atoms leaving their sites, though most that have a milder charge's shape do count, as do most pairs with v_O at +2. Such states weren't searched in full. A state's energy is its cell's less the perfect cell's, with its electrons exchanged at the valence band's top and no reservoir for its atoms. Its nearest atoms are in Å from its middle. An atom's moment is the spin in its share of the cell, which can be a neighbour's dangling bond's. A small v is a vacancy.", "notes_with_values_in_HSE06_unless_they_name_another_method": ["Some of these results are doubtful; see the notes after them."], "band_gap_eV": {"HSE06": 2.23, "r2SCAN": 1.71}, "binding_energies": {"at_fixed_charge": [{"reaction": "B_C(+1) + v_Si(0) → B_C–v_Si(+1)", "binding_eV": {"HSE06": 1.87, "r2SCAN": 1.67, "r2SCAN_in_the_large_cell": 1.63}}, {"reaction": "B_C(0) + v_Si(0) → B_C–v_Si(0)", "binding_eV": {"HSE06": 1.93, "r2SCAN": 1.71, "r2SCAN_in_the_large_cell": 1.7}}, {"reaction": "B_C(-1) + v_Si(0) → B_C–v_Si(-1)", "binding_eV": {"HSE06": 1.43, "r2SCAN": 1.33, "r2SCAN_in_the_large_cell": 1.33}}], "by_fermi_level_in_HSE06": [{"fermi_level": "the valence band's top", "reaction": "B_C(+1) + v_Si(+1) + e⁻ → B_C–v_Si(+1)", "binding_eV": {"HSE06": 1.8}}, {"fermi_level": "mid-gap", "reaction": "B_C(-1) + v_Si(0) → B_C–v_Si(0) + e⁻", "binding_eV": {"HSE06": 1.48}}, {"fermi_level": "the conduction band's bottom", "reaction": "B_C(-1) + v_Si(-1) → B_C–v_Si(-1) + e⁻", "binding_eV": {"HSE06": 0.59}}], "between_neutral_defects_in_HSE06": {"binding_eV": {"HSE06": 1.93}, "with_their_carriers_in_the_crystal": []}}, "stable_charges_in_HSE06": [1, 0, -1], "charge_transition_levels": [{"transition": "(+1/0)", "above_valence_band_eV": {"HSE06": 0.11, "r2SCAN": -0.05, "r2SCAN_in_the_large_cell": -0.05}, "below_conduction_band_in_HSE06_eV": 2.11}, {"transition": "(0/-1)", "above_valence_band_eV": {"HSE06": 1.17, "r2SCAN": 0.79, "r2SCAN_in_the_large_cell": 0.8}, "below_conduction_band_in_HSE06_eV": 1.06}], "parts_alone": {"B_C": {"stable_charges_in_HSE06": [1, 0, -1], "charge_transition_levels": [{"transition": "(+1/0)", "above_valence_band_eV": {"HSE06": 0.17, "r2SCAN": -0.01, "r2SCAN_in_the_large_cell": 0.03}, "below_conduction_band_in_HSE06_eV": 2.06}, {"transition": "(0/-1)", "above_valence_band_eV": {"HSE06": 0.67, "r2SCAN": 0.41, "r2SCAN_in_the_large_cell": 0.43}, "below_conduction_band_in_HSE06_eV": 1.56}]}, "v_Si": {"stable_charges_in_HSE06": [1, 0, -1], "charge_transition_levels": [{"transition": "(+1/0)", "above_valence_band_eV": {"HSE06": 0.07, "r2SCAN": -0.09, "r2SCAN_in_the_large_cell": -0.05}, "below_conduction_band_in_HSE06_eV": 2.16}, {"transition": "(0/-1)", "above_valence_band_eV": {"HSE06": 1.39, "r2SCAN": 0.99, "r2SCAN_in_the_large_cell": 0.99}, "below_conduction_band_in_HSE06_eV": 0.84}]}}, "states": [{"method": "HSE06, with r²SCAN's change to the finer mesh in its energy", "charge": 1, "stable_for_fermi_levels_eV": [0.0, 0.11], "net_spin_μB": 0, "structure": "One B lies on a 4-fold site of C, with 3 Si at 1.97 Å. A 4-fold site of Si is empty, 1.85 Å from the B.", "energy_eV": {"HSE06": 740.037}, "of_which_Kumagai_Oba_correction_eV": 0.033, "nearest_atoms": ["B -0.53 0.53 -0.53", "Si -1.66 1.66 0.62", "Si -1.66 -0.62 -1.66", "Si 0.62 1.66 -1.66", "C 1.71 0.67 1.72", "C 1.71 -1.72 -0.67", "C -0.67 -1.71 1.71"], "next_state_found": {"method": "HSE06, with r²SCAN's change to the finer mesh in its energy", "higher_by_eV": {"HSE06": 0.14}, "net_spin_μB": 2, "structure": "One B lies on a 4-fold site of C, with 3 Si at 1.94 to 2.00 Å. A 4-fold site of Si is empty, 2.04 Å from the B. Its largest moments, in μB, are 0.69 on C, 0.69 on C, -0.59 on C and 0.29 on B. With opposed moments it may be a broken-symmetry stand-in, in which case the true spin state and the gaps to other spins may differ."}}, {"method": "HSE06, with r²SCAN's change to the finer mesh in its energy", "charge": 0, "stable_for_fermi_levels_eV": [0.11, 1.17], "net_spin_μB": 1, "structure": "One B lies on a 4-fold site of C, with 3 Si at 1.93 to 1.94 Å. A 4-fold site of Si is empty, 2.04 Å from the B. Its largest moments, in μB, are 0.69 on C, 0.68 on C and -0.61 on C. With opposed moments it may be a broken-symmetry stand-in, in which case the true spin state and the gaps to other spins may differ.", "energy_eV": {"HSE06": 740.149}, "of_which_Kumagai_Oba_correction_eV": 0, "nearest_atoms": ["B 0.59 -0.59 -0.59", "Si 1.62 -1.62 0.68", "Si 1.62 0.68 -1.63", "Si -0.68 -1.62 -1.62", "C 0.61 1.77 1.77", "C -1.78 1.79 -0.63", "C -1.78 -0.63 1.79"], "next_state_found": {"method": "HSE06, with r²SCAN's change to the finer mesh in its energy", "higher_by_eV": {"HSE06": 0.27}, "net_spin_μB": 3, "structure": "One B lies on a 4-fold site of C, with 3 Si at 1.93 Å. A 4-fold site of Si is empty, 2.09 Å from the B. Its largest moments, in μB, are 0.75 on C, 0.75 on C and 0.75 on C."}}, {"method": "HSE06, with r²SCAN's change to the finer mesh in its energy", "charge": -1, "stable_for_fermi_levels_eV": [1.17, 2.23], "net_spin_μB": 2, "structure": "One B lies on a 4-fold site of C, with 3 Si at 1.94 Å. A 4-fold site of Si is empty, 1.87 Å from the B. Its largest moments, in μB, are 0.58 on C, 0.56 on C, 0.56 on C and -0.11 on B.", "energy_eV": {"HSE06": 741.316}, "of_which_Kumagai_Oba_correction_eV": 0.245, "nearest_atoms": ["B 0.54 -0.54 -0.54", "Si 1.64 -1.64 0.62", "Si -0.62 -1.64 -1.64", "Si 1.64 0.62 -1.64", "C -1.70 1.70 -0.65", "C 0.65 1.70 1.70", "C -1.70 -0.65 1.70"], "next_state_found": {"method": "HSE06, with r²SCAN's change to the finer mesh in its energy", "higher_by_eV": {"HSE06": 0.24}, "net_spin_μB": 0, "structure": "One B lies on a 4-fold site of C, with 3 Si at 1.93 to 1.95 Å. A 4-fold site of Si is empty, 1.90 Å from the B. Its largest moments, in μB, are 0.72 on C, -0.43 on C and -0.39 on C. With opposed moments it may be a broken-symmetry stand-in, in which case the true spin state and the gaps to other spins may differ."}}, {"method": "HSE06, with r²SCAN's change to the finer mesh in its energy", "charge": -2, "stable_for_fermi_levels_eV": null, "net_spin_μB": 1, "structure": "One B lies on a 4-fold site of C, with 3 Si at 1.93 to 1.94 Å. A 4-fold site of Si is empty, 1.88 Å from the B. Its largest moments, in μB, are 0.65 on C and 0.13 on C.", "energy_eV": {"HSE06": 743.79}, "of_which_Kumagai_Oba_correction_eV": 0.78}], "search": {"charges_tried": [-3, -2, -1, 0, 1, 2, 3], "r2SCAN_relaxations_in_the_small_cell": 293, "r2SCAN_relaxations_in_the_main_cell": 71, "HSE06_relaxations": 12}, "host_crystal": {"lattice": "relaxed in r²SCAN", "primitive_cell_Å": ["2.1781 -2.1781 0.0000", "-2.1781 0.0000 -2.1781", "2.1781 2.1781 0.0000"], "atoms_Å": ["Si 0.0000 0.0000 0.0000", "C 1.0891 -1.0891 -1.0891"], "static_permittivity_in_r2SCAN_xx_yy_zz": [9.8, 9.8, 9.8], "supercells": {"small": {"atoms": 90, "nearest_image_Å": 10.2}, "main": {"atoms": 216, "nearest_image_Å": 13.1, "matrix": [[-3, 0, 3], [-3, 0, -3], [-3, -6, -3]], "k_point": [0.23, -0.23, -0.25]}, "large": {"atoms": 512, "nearest_image_Å": 17.4}}}, "notes_on_the_results": {"notes_with_values_in_HSE06_unless_they_name_another_method": ["B_C–v_Si(+1) is metastable: in r²SCAN the same atoms are 5.81 eV lower as another defect, which isn't counted and wasn't itself searched. There: One B lies 0.45 Å from a 4-fold site of Si, with 3 C at 1.64 Å. A 4-fold site of C is empty, 2.34 Å from the B.", "B_C–v_Si(0) is metastable: in r²SCAN the same atoms are 3.88 eV lower as another defect, which isn't counted and wasn't itself searched. There: One B lies 0.45 Å from a 4-fold site of Si, with 3 C at 1.64 Å. A 4-fold site of C is empty, 2.34 Å from the B. Its largest moments, in μB, are 0.33 on Si and 0.13 on Si.", "B_C–v_Si(-1) is metastable: in r²SCAN the same atoms are 2.43 eV lower as another defect, which isn't counted and wasn't itself searched. There: One B lies 0.46 Å from a 4-fold site of Si, with 3 C at 1.63 to 1.64 Å. A 4-fold site of C is empty, 2.34 Å from the B.", "v_Si(+1) is metastable: in r²SCAN the same atoms are 2.13 eV lower as another defect, which isn't counted and wasn't itself searched. There: One C lies 0.48 Å from a 4-fold site of Si, with 3 C at 1.58 Å. A 4-fold site of C is empty, 2.36 Å from the C. Its largest moments, in μB, are 0.57 on C.", "v_Si(0) has another spin within 0.1 eV, so its spin is undecided.", "In r²SCAN, at some Fermi levels, the atoms of v_Si are lower as another defect of charge +2, which isn't counted. There: One C lies 0.48 Å from a 4-fold site of Si, with 3 C at 1.53 Å. A 4-fold site of C is empty, 2.37 Å from the C."]}, "run_times": ["search of many r²SCAN relaxations, four at a time, in the small cell, 12 runs (89 to 90 atoms): 380 to 1,809 s each on 16 vCPUs (AMD EPYC).", "r²SCAN relaxation, in the main cell, 73 runs: 45 to 418 s each on 8 vCPUs (AMD EPYC).", "HSE06 band edges, in the primitive cell (2 atoms): 6 s on 32 vCPUs (AMD EPYC).", "r²SCAN band edges, in the primitive cell, 2 runs (2 atoms): 4 to 17 s each on 32 vCPUs (AMD EPYC).", "HSE06 relaxation, in the main cell, 13 runs: 5 to 23 s each on one H100.", "r²SCAN single point, in the main cell on 2×2×2 k-points, 17 runs: 61 to 214 s each on 16 vCPUs (AMD EPYC).", "r²SCAN single point, in the main cell, 7 runs: 45 to 102 s each on 8 vCPUs (AMD EPYC).", "r²SCAN relaxation, in the large cell, 4 runs: 6 to 10 s each on one H100."]}